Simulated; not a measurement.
{"formula": "Ti4Rh7Ge6", "space_group": "Im-3m", "property": "electric field gradients and quadrupole couplings", "method": {"name": "r²SCAN", "program": "dft", "known_error": "In our tests on 74 crystals, 83 quadrupole couplings of various elements lay typically 10% from the measured ones, and within 25% four times in five, though small ones can be far off."}, "notes": ["The gradients are for atoms at rest. Vzz is the tensor's principal value of largest size. A coupling is the size of eQVzz/h, for the isotope's tabulated quadrupole moment Q (Stone, IAEA, INDC(NDS)-0833, 2021). A site's number counts its element's sites in the structure's order."], "caution": "Some of these results are doubtful; see the notes after them.", "values": {"sites": {"Ti": {"Vzz_1e21_V_per_m2": 8.69, "asymmetry": 0.0, "Vzz_axis": "along ⟨111⟩", "isotope": "49Ti", "quadrupole_coupling_size_MHz": 51.9, "highest_NQR_line_MHz": 11.1}, "Rh1": {"Vzz_1e21_V_per_m2": 0.0}, "Rh2": {"Vzz_1e21_V_per_m2": 0.4, "asymmetry": 0.0}, "Ge": {"Vzz_1e21_V_per_m2": 0.96, "asymmetry": 0.0, "isotope": "73Ge", "quadrupole_coupling_size_MHz": 4.54, "highest_NQR_line_MHz": 0.757}}}, "structure": {"cell": {"a": 7.971}, "sites": [["Ti", "8c", 0.25, 0.25, 0.25], ["Rh", "2a", 0, 0, 0], ["Rh", "12d", 0.25, 0, 0.5], ["Ge", "12e", 0.3117, 0, 0]], "relaxed_in": "r²SCAN", "starting_structure": "a calculated one from the Alexandria database"}, "ground_state": {"method": "r²SCAN", "program": "dft", "energy_above_hull_meV_per_atom": 39, "magnetic_order": "none"}, "notes_on_the_results": {"notes": ["Among the atoms of Ti, Vzz lies along 4 different directions.", "At Rh2 and Ge, a coarser mesh of k-points may change the gradient by up to a quarter, or by 0.04 × 10²¹ V/m² where it is small."]}, "run_times": {"this_property": ["r²SCAN single point with electric field gradients, 2 runs (17 atoms): 13 s (7×7×7 k-mesh) and 19 s (9×9×9 k-mesh) on 4 vCPUs (AMD EPYC)."]}}